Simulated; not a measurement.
{"formula": "EuBiW2O9", "space_group": "Pnma", "property": "a calculation that gave no result", "of": "relaxed structure and ground state", "method": {"name": "BEEF-vdW", "program": "VASP 6.6.1", "in_general": "The crystal is relaxed with density functional theory in VASP, a plane-wave PAW code, using BEEF-vdW, a nonlocal van der Waals functional that was trained on molecules, solids and surfaces, with spin. DFT starts from a learned potential's guess (PET-MAD or PET-OMat) where that lies near the starting structure, and from the starting structure too where the guess goes far. A few collinear magnetic orders are tried wherever a moment survives, and the relaxation keeps the starting symmetry unless such an order lowers it. All this is at 0 K, for perfectly ordered crystals, without zero-point energy, spin–orbit coupling or a Hubbard U. VASP gives the energies, forces and stresses, and our own optimiser moves the atoms and the cell, with the stress corrected for the finite cutoff."}, "notes": ["Its times may leave out other runs that it had begun."], "structure": {"relaxed_in": null, "starting_structure": "a measured one from the Crystallography Open Database", "before_relaxation": {"space_group": "Pnma", "cell": {"a": 32.295, "b": 5.652, "c": 3.985}, "sites": [["Eu", "4c", 0.1667, 0.25, 0.2364], ["Bi", "4c", 0.0276, 0.25, 0.794], ["W", "4c", 0.294, 0.25, 0.3002], ["W", "4c", 0.422, 0.25, 0.7976], ["O", "4c", 0.2414, 0.25, 0.226], ["O", "4c", 0.2984, 0.25, 0.742], ["O", "4c", 0.4269, 0.25, 0.243], ["O", "8d", 0.0281, 0.5237, 0.2357], ["O", "8d", 0.1114, 0.5047, 0.2329], ["O", "8d", 0.1788, 0.0254, 0.7294]]}}, "notes_on_the_results": {"notes": ["It was stopped before it finished."]}, "run_times": {"this_calculation": ["The learned potential PET-OMat, first guess at the structure, which DFT may not use (52 atoms): 15 s on 4 vCPUs (AMD EPYC).", "VASP, BEEF-vdW single point, 2 runs (52 atoms, 18 k-points, spin-polarised, light settings): 1.7 to 2.3 h each on 32 vCPUs.", "The learned potential PET-OMat, finite-difference Hessian to precondition DFT's relaxation, 3 runs (52 atoms): 12 to 18 s each on 4 vCPUs, summing to 45 s.", "VASP, BEEF-vdW relaxation, unfinished, 2 runs (52 atoms, 36 k-points, spin-polarised): 5.0 h each on 32 vCPUs (AMD EPYC).", "VASP, BEEF-vdW relaxation (52 atoms, 20 k-points, spin-polarised, 11 steps): 8.8 h on 32 vCPUs (AMD EPYC).", "Together these used 728 vCPU-hours."]}}